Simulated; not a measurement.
{"formula": "RbSc(SeO3)2", "space_group": "P6_3mc", "property": "relaxed structure and ground state", "method": {"name": "PBE", "program": "dft", "in_general": "The crystal is relaxed with density functional theory in a plane-wave PAW code, using PBE, a GGA functional, with spin. DFT starts from a learned potential's guess (PET-MAD or PET-OMat) where that lies near the starting structure, and from the starting structure too where the guess goes far. A few collinear magnetic orders are tried wherever a moment survives, and the relaxation keeps the starting symmetry unless such an order lowers it. All this is at 0 K, for perfectly ordered crystals, without zero-point energy, spin–orbit coupling, a Hubbard U or long-range dispersion forces."}, "values": {"volume_Å3_per_atom": 17.85, "density_g_per_cm3": 3.58, "formation_energy_eV_per_atom": -1.748, "band_gap_eV": 4.17, "least_direct_gap_eV": 4.2, "magnetic_order": "none"}, "structure": {"cell": {"a": 5.673, "c": 12.808}, "sites": [["Rb", "2b", "1/3", "2/3", 0], ["Sc", "2b", "1/3", "2/3", 0.3063], ["Se", "2a", 0, 0, 0.3409], ["Se", "2b", "1/3", "2/3", 0.6551], ["O", "6c", 0.1568, 0.8432, 0.4027], ["O", "6c", 0.492, 0.508, 0.7107]], "relaxed_in": "PBE", "starting_structure": "a measured one from the Crystallography Open Database", "before_relaxation": {"space_group": "P6_3mc", "cell": {"a": 5.593, "c": 12.233}, "sites": [["Rb", "2b", "1/3", "2/3", 0], ["Sc", "2b", "1/3", "2/3", 0.31], ["Se", "2a", 0, 0, 0.346], ["Se", "2b", "1/3", "2/3", 0.6551], ["O", "6c", 0.1559, 0.8441, 0.4097], ["O", "6c", 0.4894, 0.5106, 0.7129]]}}, "measured": ["Measured at 298 K: a = 5.593 Å and c = 12.233 Å (Song and Ok, Inorganic Chemistry, 2015; COD 4342920). The relaxed volume is 7.7% larger. In the measured cell, the relaxed fractional coordinates put every atom within 0.05 Å of its measured place."], "notes_on_the_results": {"notes": ["Relaxed RbSc(SeO₃)₂: space group P6_3mc, 20 atoms in the primitive cell, 17.85 Å³ per atom, 3.58 g/cm³", "Neighbours: Rb has 9 O (6 at 3.10 and 3 at 3.20 Å). Sc has 6 O (3 at 2.11 and 3 at 2.13 Å) [ScO₆ octahedron]. Se1 has 3 O at 1.73 Å [SeO₃ trigonal pyramid]. Se2 has 3 O at 1.71 Å [SeO₃ trigonal pyramid]. O1 has 1 Se at 1.73 Å, 1 Sc at 2.13 Å (Se–O–Sc 117°) and 2 Rb at 3.10 Å. O2 has 1 Se at 1.71 Å, 1 Sc at 2.11 Å (Se–O–Sc 169°) and 1 Rb at 3.20 Å. The shortest Rb–Sc distance is 3.92 Å.", "Formation energy: −1.748 eV per atom, from bcc Rb (space group Im-3m), hcp Sc (space group P6_3/mmc), trigonal Se (space group P3_121) and O₂ molecules.", "Magnetism: no moments survive from a start with parallel spins.", "Band gap (PBE): 4.17 eV, indirect, from a point near k = (0.1, 0.09, 0) to Γ. At their nearest, the two edges' k-points lie 0.20 Å⁻¹ apart. The least direct gap is 4.20 eV, at Γ. Here k is in the reciprocal axes of the conventional cell."]}, "run_times": {"this_calculation": ["PBE single point, 2 runs (20 atoms): 20 s (32 k-points, spin-polarised) and 22 s (147 k-points) on 4 vCPUs (Intel Xeon).", "PBE relaxation (20 atoms, 32 k-points, 7 steps): 30 s on 4 vCPUs (Intel Xeon).", "PBE single point with band energies, 3 runs (20 atoms, 32 k-points): from 20 s (bands at 14 k-points) to 85 s (bands at 37 k-points) on 4 vCPUs (Intel Xeon), summing to 2.3 min.", "Together these used 14 vCPU-minutes."]}}